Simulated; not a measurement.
{"formula": "La4AgGa", "space_group": "P4/mcc", "property": "plasma frequency and Fermi velocity", "method": {"name": "r²SCAN", "program": "The DFT code and BoltzTraP2 26.3.1", "known_error": "In our tests on 28 metals, its plasma frequencies missed the measured ones by 13% in the median and were mostly too high, most of all in the magnets Fe and FeSn, at 1.7 and 2.6 times the measured."}, "notes": ["BoltzTraP2 interpolated the bands from 405 irreducible k-points. The sums over the Fermi surface are at 300 K, without spin–orbit coupling. The plasma frequency is Drude's, unscreened. All electrons are taken to have one mean free path λ, which isn't calculated. Correlations that make electrons heavier are left out."], "structure": {"cell": {"a": 8.035, "c": 5.567}, "sites": [["La", "8m", 0.1637, 0.3477, 0], ["Ag", "2a", 0, 0, 0.25], ["Ga", "2c", 0.5, 0.5, 0.25]], "relaxed_in": "r²SCAN", "starting_structure": "a calculated one from the Alexandria database"}, "values": {"plasma_frequency_eV": 2.89, "rms_fermi_velocity_1e5_m_per_s": 2.96, "resistivity_times_mean_free_path_1e-16_ohm_m2": 19.2, "lowest_plasma_frequency_eV": 2.22, "highest_plasma_frequency_eV": 3.9, "resistivity_times_mean_free_path_along_best_axis_1e-16_ohm_m2": 11.0, "resistivity_times_mean_free_path_along_worst_axis_1e-16_ohm_m2": 30.8}, "ground_state": {"method": "r²SCAN", "program": "dft", "energy_above_hull_meV_per_atom": 68, "magnetic_order": "none"}, "notes_on_the_results": {"notes": ["The plasma frequency is 2.22 eV in the ab plane and 3.90 along c, with a root mean square of 2.89. On their own k-mesh, these sums have 1.09 states per eV and atom at the Fermi level.", "The resistivity times λ is 30.8 × 10⁻¹⁶ Ω m² in the ab plane and 11.0 along c, with a harmonic mean of 19.2.", "The remaining notes are on the crystal's structure and ground state.", "Started from a learned potential's guess instead, DFT relaxes the crystal into another form, with space group P4/mcc and 32.06 Å³ per atom, which is 18 meV per atom lower, and which the energy above the hull doesn't count."]}, "run_times": {"this_property": ["r²SCAN single point with band energies, 7 runs (12 atoms, 175 k-points): from 16 s (bands at 70 k-points) to 66 s (bands at 320 k-points) on 16 vCPUs (Intel Xeon), summing to 4.0 min.", "BoltzTraP2, band interpolation and Boltzmann transport, 4 runs (12 atoms, 13 bands): from 3 s (33 irreducible k-points) to 4 s (405 irreducible k-points) on 4 vCPUs (Intel Xeon), summing to 13 s.", "Together these used 65 vCPU-minutes."]}}